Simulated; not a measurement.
{"what": "The passage of one Ca atom through graphene with a four-atom hole (one C and its three neighbours) whose 6 rim atoms each carry one H.", "series": ["Metals through graphene with a four-atom hole (one C and its three neighbours) whose 6 rim atoms each carry one H (the metal changes)", "Ca through openings in graphene (the opening changes)"], "method": "Plane-wave PAW DFT in our DFT code, with a smooth cutoff about 510 eV, Gaussian smearing of 0.05 eV, a dipole correction and a search for lower electronic states at each minimum and top. Structures, and every value that names no other method, are from r²SCAN+rVV10 on a shifted 2×2 k-mesh, at its own lattice constant. The values of HSE06+rVV10, rev-vdW-DF2, RPBE are single points at those structures, and not their own minima or saddles. HSE06's rVV10 has our DFT code's own fitted damping. RPBE has no dispersion. Each value under energies includes the change that r²SCAN+rVV10 gave on a shifted 4×4 k-mesh. The periodic cell is neutral, with one guest, and the sheet free-standing, with no substrate, metal film or field. Energies are static, with no zero-point or thermal terms, and with collinear spin and no spin–orbit coupling.", "search": "The learned potential PET-MAD-S 1.6 proposed the structures: it dropped the atom on up to ten spots of each face (or of one, where they're alike) and put it at 16 random places in the sheet, all within 3.0 Å of the defect's middle, and relaxed 1 way through, of which 1 had its minima relaxed in DFT. The minima and tops given here were then relaxed in r²SCAN+rVV10, with every atom free and the cell fixed, the tops by a climbing elastic band. The atom was also dropped into the widest channel in r²SCAN+rVV10 itself. The path is the lowest over all those hops, which may be joined through copies by symmetry. Hops that looked far lower than the highest weren't climbed. No path was tried on which the atom stays behind in place of one of the sheet's, so a lower route may exist. The landings and the path were chosen on the coarser k-mesh. In choosing the deepest minimum, one more within 0.15 eV of the lowest was also compared on the finer one.", "lab_check": "The barriers are unchecked, as we found no measured one for a metal's passage through a known opening. Against related measurements, mostly on supported sheets or bulk crystals, r²SCAN+rVV10 missed two of our marks. Taking a top under the free atom's energy plus 0.3 eV as passable, it gave 4 of 5 reported outcomes (3 of them inferred with DFT's help), but not the only one that was blocked, Au at bilayer silica. For K on graphene it gave a binding 46% (0.46 eV) stronger, and a height just over 7% lower, than those on graphite, against marks of 25% and 7%. It met our marks on 6 bond lengths in graphene's holes (1.2% off on average; 4 are EXAFS fits of N-doped carbon powders) and on adatoms' sites and magnetism (5 of 6 right, but not Co's site).", "known_errors": "The search can miss a lower path or minimum. A second one, with other random starts and twice the effort, moved 5 of 58 random cases' barriers by over 0.1 eV: one down by 0.4 eV (53%), and four up by 8 to 14%. Another learned potential led DFT to a barrier over 0.1 eV lower in 2 of 27 (by 4 to 5%), and to such a deeper minimum in 1 of 28 (by 7% of its binding). Cells about twice as large moved 10 barriers by 0.05 eV on average (1.5% of their mean, but 45% of the smallest), and their binding energies by up to 7%, though the cases that depend most on the k-mesh weren't among them. In 4 cases VASP, on the same structures, differed by up to 0.02 eV in the barrier (at most 8%) and up to 0.13 eV in the binding energy (29% of that one).", "definitions": "A minimum counts if the guest has pulled none of the sheet's atoms from its place and lies within 3.8 Å of the defect's axis, or else only where no other was found. A landing is the lowest such one that an atom dropped from that side relaxed into, which can lie within the sheet, or at which the proposed paths stopped at over 0.5 Å from the middle on that side, if the way from there has the same top. A barrier is the path's top over that landing, so it leaves out the energy to get away again afterwards. The binding energy is the free atom's and the empty sheet's, less that of the deepest minimum that counts, which needn't lie on the path. A height is over the sheet's middle plane, as that lies about the atom. The solid metal is fcc Ca.", "empty_sheet": {"cell": "C68H6", "unstrained_lattice_constant_A": 2.455, "faces_are_alike": true, "widest_straight_channel_radius_to_the_nuclei_A": 1.66, "buckling_A": 1.85, "cell_moment_muB": {"r²SCAN+rVV10": 2.0, "HSE06+rVV10": 2.0, "rev-vdW-DF2": 2.0, "RPBE": 2.0}, "work_function_of_the_upper_face_eV": 4.23, "about": "This is the lowest form that was found from starts near the plain cut. One whose atoms have hopped to other sites could be lower.", "largest_move_as_the_opening_relaxed_A": 1.59}, "free_atom_moment_muB": {"r²SCAN+rVV10": 0.0, "HSE06+rVV10": 0.0, "rev-vdW-DF2": 0.0, "RPBE": 0.0}, "outcome": "In r²SCAN+rVV10 the opening holds the atom 1.3 eV more tightly than the perfect sheet does, so getting away costs more than passing.", "energies": {"barrier_from_above_eV": {"r²SCAN+rVV10": 0.5, "HSE06+rVV10": 0.49, "rev-vdW-DF2": 0.5, "RPBE": 0.58}, "binding_energy_eV": {"r²SCAN+rVV10": 2.52, "HSE06+rVV10": 2.19, "rev-vdW-DF2": 2.25, "RPBE": 1.71}, "top_over_the_free_atom_eV": {"r²SCAN+rVV10": -2.03, "HSE06+rVV10": -1.7, "rev-vdW-DF2": -1.75, "RPBE": -1.13}, "deepest_minimum_over_the_solid_metal_eV": {"r²SCAN+rVV10": -0.29}, "top_over_the_solid_metal_eV": {"r²SCAN+rVV10": 0.21}, "deepest_minimum_over_an_adatom_on_the_perfect_sheet_eV": {"r²SCAN+rVV10": -1.33, "HSE06+rVV10": -1.29, "rev-vdW-DF2": -1.34, "RPBE": -1.35}, "top_over_an_adatom_on_the_perfect_sheet_eV": {"r²SCAN+rVV10": -0.83, "HSE06+rVV10": -0.8, "rev-vdW-DF2": -0.84, "RPBE": -0.78}}, "agreement": {"barrier_from_above": "The 4 functionals span 0.09 eV (18% of r²SCAN+rVV10's value), and agree on the sign.", "binding_energy": "The 4 functionals span 0.81 eV (32% of r²SCAN+rVV10's value), and agree on the sign.", "top_over_the_free_atom": "The 4 functionals span 0.90 eV (44% of r²SCAN+rVV10's value), and agree on the sign."}, "rates": {"about": "log₁₀ of the passages a second of an atom at the upper landing, by Arrhenius's law with an assumed, and not calculated, attempt frequency of 10¹³ per second. It leaves out getting away on the far side, and the atom's leaving by easier ways.", "at_100_C": {"r²SCAN+rVV10": 6.2, "HSE06+rVV10": 6.4, "rev-vdW-DF2": 6.2, "RPBE": 5.2, "spread_in_decades": 1.2}, "at_400_C": {"r²SCAN+rVV10": 9.3, "HSE06+rVV10": 9.3, "rev-vdW-DF2": 9.3, "RPBE": 8.7, "spread_in_decades": 0.7}}, "landing_from_above": {"height_A": 0.79, "nearest_neighbours_A": {"H": [2.39, 2.39, 2.45, 2.45], "C": [2.48, 2.48]}, "guest_hirshfeld_moment_muB": 0.0, "guest_bader_charge_e": 1.52, "largest_move_of_a_sheet_atom_A": 1.92, "cell_moment_muB": {"r²SCAN+rVV10": 0.0, "HSE06+rVV10": 0.0, "rev-vdW-DF2": 0.0, "RPBE": 0.0}, "work_function_of_the_upper_face_eV": 3.62}, "top_of_the_path": {"height_A": -0.01, "nearest_neighbours_A": {"H": [2.11, 2.12, 2.26, 2.26], "C": [2.42, 2.43]}, "guest_hirshfeld_moment_muB": 0.0, "guest_bader_charge_e": 1.5, "largest_move_of_a_sheet_atom_A": 0.64, "cell_moment_muB": {"r²SCAN+rVV10": 0.0, "HSE06+rVV10": 0.0, "rev-vdW-DF2": 0.0, "RPBE": 0.0}, "work_function_of_the_upper_face_eV": 3.76, "energy_of_bending_the_sheet_alone_eV": 0.91}, "path": {"about": "From above to below, in r²SCAN+rVV10, without the finer mesh. Energies count from the landing from above, and the images' include the smearing's entropy.", "steps": [{"minimum_eV": 0.0, "height_A": 0.79, "nearest_neighbours_A": {"H": [2.39, 2.39, 2.45, 2.45], "C": [2.48, 2.48]}}, {"hop": "climbed", "top_eV": 0.52, "images_height_A": [0.79, 0.37, -0.01, -0.35, -0.79], "images_eV": [0.0, 0.31, 0.52, 0.32, 0.02], "images_cell_moment_muB": [0, 0, 0, 0, 0]}, {"minimum_eV": 0.0, "height_A": -0.79, "nearest_neighbours_A": {"H": [2.39, 2.39, 2.45, 2.45], "C": [2.48, 2.48]}}], "crosses_this_far_from_the_axis_A": 0.4}, "structures": {"about": "Cartesian positions in Å, from r²SCAN+rVV10, of the guest and of 24 of the sheet's atoms about its way.", "cell": [[14.728, 0.0, 0.0], [-7.364, 12.755, 0.0], [0.0, 0.0, 14.0]], "empty": ["C -1.37 2.21 0.92", "C -1.26 3.55 0.54", "C 1.23 -2.29 -0.92", "C 2.45 -2.87 -0.54", "C 2.52 0.05 -0.02", "C 3.68 -0.70 -0.20", "C 1.30 2.16 0.02", "C 2.51 1.45 0.00", "C 1.24 3.54 0.20", "C -3.67 -0.69 0.25", "C -3.65 -2.11 0.00", "C -2.43 -2.83 -0.25", "C -2.55 0.05 0.67", "C -3.72 2.15 0.33", "C -2.54 1.46 0.68", "C 0.00 -4.30 -0.33", "C -1.23 -2.23 -0.67", "C -0.01 -2.93 -0.68", "H -1.23 -1.19 -0.97", "H -1.65 -0.47 0.97", "H -0.54 1.70 1.38", "H 0.41 1.59 -0.18", "H 1.58 -0.44 0.17", "H 1.20 -1.31 -1.38"], "landing_from_above": ["Ca 0.53 -0.31 0.40", "C -1.33 2.20 0.82", "C -1.24 3.54 0.44", "C 1.19 -2.31 -0.91", "C 2.46 -2.88 -0.63", "C 2.59 0.13 -0.90", "C 3.73 -0.69 -0.63", "C 1.31 2.19 -0.41", "C 2.52 1.49 -0.49", "C 1.23 3.54 0.02", "C -3.69 -0.69 0.44", "C -3.67 -2.12 0.23", "C -2.45 -2.84 0.01", "C -2.57 0.05 0.81", "C -3.72 2.15 0.41", "C -2.52 1.45 0.73", "C 0.00 -4.29 -0.10", "C -1.24 -2.23 -0.42", "C -0.03 -2.93 -0.49", "H -1.33 -1.24 -0.88", "H -1.71 -0.50 1.19", "H -0.43 1.73 1.20", "H 0.41 1.78 -0.87", "H 1.91 -0.14 -1.70", "H 1.08 -1.58 -1.70"], "top_of_the_path": ["Ca -0.32 -0.19 -0.01", "C -1.36 2.19 0.94", "C -1.24 3.56 0.56", "C 1.21 -2.28 -0.95", "C 2.46 -2.86 -0.57", "C 2.56 0.06 -0.07", "C 3.71 -0.69 -0.28", "C 1.33 2.19 0.05", "C 2.52 1.46 0.00", "C 1.26 3.56 0.28", "C -3.70 -0.71 0.25", "C -3.67 -2.12 0.00", "C -2.47 -2.85 -0.26", "C -2.60 0.01 0.79", "C -3.70 2.14 0.29", "C -2.54 1.44 0.72", "C 0.00 -4.28 -0.29", "C -1.29 -2.27 -0.80", "C -0.02 -2.92 -0.73", "H -1.46 -1.44 -1.51", "H -1.97 -0.54 1.49", "H -0.54 1.75 1.51", "H 0.39 1.78 -0.29", "H 1.74 -0.55 0.26", "H 1.25 -1.35 -1.52"]}, "run_times": ["relaxation with r²SCAN+rVV10 in our DFT code (2 atoms): 4 s on 8 vCPUs (AMD EPYC).", "starting structures, relaxed by the learned potential PET-MAD-S 1.6 (74 atoms): 132 s on 4 vCPUs (AMD EPYC).", "r²SCAN+rVV10 relaxations in our DFT code, with searches for lower electronic states, 15 runs (74 to 75 atoms): 135 to 723 s each on 16 vCPUs (AMD EPYC, Intel Xeon).", "a search for resting places and paths, by the learned potential PET-MAD-S 1.6 (75 atoms): 247 s on 8 vCPUs (AMD EPYC).", "r²SCAN+rVV10 climbing elastic band in our DFT code, with a search for lower electronic states at its top, 2 runs (75 atoms): 256 to 733 s each on 16 vCPUs (AMD EPYC, Intel Xeon).", "single points in our DFT code, with searches for lower electronic states, by r²SCAN+rVV10, rev-vdW-DF2, RPBE, 5 runs (1 to 75 atoms): 54 to 436 s each on 16 vCPUs (AMD EPYC, Intel Xeon, Intel Xeon 6975P-C).", "HSE06+rVV10 single point in our DFT code, started from r²SCAN+rVV10's, with searches for lower electronic states, 2 runs (75 atoms): 28 to 32 s each on one H100.", "single points in our DFT code, with searches for lower electronic states, by r²SCAN+rVV10 (74 atoms): 281 s on 16 vCPUs (AMD EPYC).", "HSE06+rVV10 single point in our DFT code, started from r²SCAN+rVV10's, with searches for lower electronic states, 2 runs (1 to 74 atoms): 23 to 47 s each on one H200.", "r²SCAN+rVV10 relaxation of the solid metal in our DFT code (1 atoms): 44 s on 8 vCPUs (AMD EPYC)."]}